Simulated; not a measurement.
{"formula": "WCr2Ga", "space_group": "P4/mmm", "property": "relaxed structure and formation energy", "method": {"name": "r²SCAN", "program": "dft", "known_error": "On magnetic metals in our tests, it missed measured formation enthalpies by 0.08 eV per atom and volumes by 2% on average. Its competing phases and elements may have used any of our builds. Put on one zero, their energies agreed within 0.13 meV per atom in nine of ten, but about one magnetic run in fifty ended in another state."}, "notes": ["A learned potential took the relaxation's first steps, and DFT finished it. No distortion of lower symmetry was looked for, except any that an order of spins or orbitals brings, so the crystal may be unstable against one.", "The values with spin–orbit coupling rest on a further run, with no atom moved and the spins started along c. All the others leave it out.", "The hull is built from a list of measured and predicted phases of these elements, in the same method. Most of those were relaxed by a learned potential and then loosely by DFT, which in a few left the potential's cell as it was.", "In our tests the cohesive energies of 22 transition metals missed by 0.4 eV per atom on average, and a compound carries its elements' errors in proportion.", "The states at the Fermi level are averaged over about 0.1 eV.", "The formation energy is relative to bcc W, antiferromagnetic bcc Cr and α-Ga.", "r²SCAN puts the magnetic metals Cr, Fe and Co too low in energy beside many of their compounds, so one that has been made can seem unstable, most of all where that element is among its competing phases. In our tests, the formation energies of CoSb, Co₂P, Zr₂Co, HfCo₂, FeGe, FeSi and Cr₃Si lay about 0.1 to 0.2 eV per atom above measured ones, but those of Pt's alloys with Cr or Fe (CrPt₃, FePt, FePt₃ and Fe₃Pt) lay about as far below.", "The magnetic orders were compared without spin–orbit coupling, which is strong on W, and can change which is lowest.", "r²SCAN can give a metal moments that are too large, or that the real one lacks, and can choose the wrong order."], "values": {"formation_energy_eV_per_atom": 0.053, "energy_above_hull_meV_per_atom": 121, "cohesive_energy_eV_per_atom": 4.39, "band_gap_eV": 0.0, "states_at_fermi_level_per_eV_per_atom": 0.18, "unenhanced_sommerfeld_coefficient_mJ_per_K2_per_mol_of_atoms": 0.43, "density_g_per_cm3": 10.8, "volume_Å3_per_atom": 13.74, "magnetic_order": "ferrimagnetic", "kind_of_order_is_decided_in_this_method": true, "net_moment_μB_per_formula_unit": 2.87, "formation_energy_with_spin_orbit_eV_per_atom": 0.061, "band_gap_with_spin_orbit_eV": 0.0, "states_at_fermi_level_with_spin_orbit_per_eV_per_atom": 0.18, "dimensions_of_bonding": 3, "is_polar": false, "nearest_neighbours_Å": {"W–Cr": 2.6, "Cr–Ga": 2.63}, "neighbours": {"W": "8 Cr at 2.60 Å, 2 Ga at 2.91 Å and 4 W at 3.07 Å", "Cr": "4 W at 2.60 Å, 4 Ga at 2.63 Å and 6 Cr (1 at 2.86, 1 at 2.96 and 4 at 3.07 Å)", "Ga": "8 Cr at 2.63 Å, 2 W at 2.91 Å and 4 Ga at 3.07 Å"}, "lowest_mixture_of_other_formulas": [{"formula": "Cr4Ga", "space_group": "I4/m", "share_of_atoms": 0.417, "formation_energy_eV_per_atom": -0.062, "structure_is_from": "Alexandria"}, {"formula": "CrGa", "space_group": "P4/mmm", "share_of_atoms": 0.333, "formation_energy_eV_per_atom": -0.126, "structure_is_by_analogy": true}, {"formula": "W", "share_of_atoms": 0.25}], "energy_above_that_mixture_meV_per_atom": 121}, "structure": {"cell": {"a": 3.072, "c": 5.823}, "sites": [["W", "1a", 0, 0, 0], ["Cr", "2h", 0.5, 0.5, 0.2459], ["Ga", "1b", 0, 0, 0.5]], "relaxed_in": "r²SCAN", "before_relaxation": {"source": "a calculated one from the Alexandria database", "space_group": "P4/mmm", "cell": {"a": 3.082, "c": 5.835}, "sites": [["W", "1a", 0, 0, 0], ["Cr", "2h", 0.5, 0.5, 0.2464], ["Ga", "1b", 0, 0, 0.5]]}}, "notes_on_the_results": {"notes": ["Another structure of this formula, one built by analogy in space group Fm-3m, lies 14 meV per atom below the crystal. That structure has a formation energy of 0.039 eV per atom and 13.6 Å³ per atom, and is listed with 4 atoms in its primitive cell. On its own mesh of k-points, that structure's gap is zero in r²SCAN.", "Its electrons could fill whole bands, but these overlap the next by at least 0.97 eV."]}, "run_times": {"relaxation_and_ground_state": ["The learned potential PET-OMat, first guess at the structure, which DFT may not use (4 atoms): 10 s on 4 vCPUs (Intel Xeon).", "r²SCAN single point, 3 runs (4 atoms, spin-polarised): from 7 s (192 k-points) to 16 s (720 k-points, light settings) on 4 vCPUs (AMD EPYC), summing to 36 s.", "r²SCAN relaxation, 2 runs (4 atoms, 648 k-points): 12 s (7 steps) and 13 s (spin-polarised, 5 steps) on 4 vCPUs.", "r²SCAN relaxation, 2 runs (4 atoms): 15 s (3,872 k-points, 4 steps) and 20 s (3,600 k-points, spin-polarised, 5 steps) on 16 vCPUs.", "r²SCAN single point, 18 runs (light settings): from 5 s (4 atoms, 810 k-points) to 23 s (8 atoms, 392 k-points, spin-polarised) on 4 vCPUs (AMD EPYC), summing to 3.4 min.", "r²SCAN single point, 2 runs (8 atoms, 400 k-points, spin-polarised, light settings): 6 to 11 s each on 16 vCPUs (AMD EPYC).", "r²SCAN relaxation, 2 runs (8 atoms, 360 k-points, spin-polarised, 9 steps): 73 to 95 s each on 16 vCPUs (AMD EPYC).", "r²SCAN single point with band energies (4 atoms, 3,600 k-points, bands at 342 k-points, spin-polarised): 11 s on 16 vCPUs (AMD EPYC).", "r²SCAN single point with density of states (4 atoms, 2,744 k-points, spin-polarised): 23 s on 4 vCPUs (AMD EPYC).", "r²SCAN+SOC single point with density of states (4 atoms, 2,744 k-points): 24 s on 16 vCPUs (AMD EPYC).", "Together these used 88 vCPU-minutes."]}}